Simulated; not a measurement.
{"material": "Ti₅Ge₃ on InGaP₂(001)", "family": "semiconductors under one contact", "design": {"semiconductor": "InGaP2", "face": "(001)", "contact": "Ti5Ge3"}, "name": "Ti₅Ge₃ on InGaP₂(001)", "semiconductor": "InGaP2", "semiconductor_face": "(001)", "contact": "Ti5Ge3", "contact_structure": "Mn₅Si₃ type", "contact_space_group": "P6_3/mcm", "spin": "none, so any magnetic order is left out", "terminating_element": null, "segregated_element": null, "method": "Periodic cells of alternating semiconductor and contact, each with two interfaces and its own orientation of the contact, which takes the strain. The learned potential PET-MAD chose each cell's endings and arrangement. Our DFT code then relaxed all but the semiconductor's middle in r²SCAN (PAW, 480 eV). A barrier joins r²SCAN's Fermi level to the bulk's HSE06 band edges through the electrostatic potential in that middle, with spin–orbit coupling in the valence edge. It and the interface energy are means of the cell's two interfaces. The interface energy is against the bulk semiconductor and the strained contact, whose strain energy is the learned potential's, at the chemical potentials given, which are in the middle of any range that is left free, and against the pure element for any added atoms. That with no reservoir has each cell at the potentials that favour it least, of those that the two crystals allow with the difference between the two mixed elements held as given. A relaxation has settled once its forces are under 0.12 eV/Å and the next step promises under 0.03 eV, or once they are under 0.35 eV/Å and two steps have gained under 0.03 eV.", "check_against_measurements": {"summary": "The calculated electron barriers were compared with 84 published values, for cleanly laid metals and a few silicides on 16 semiconductors, and their difference between two semiconductors under one contact was 0.42 eV off (root mean square), or 0.38 eV without two partly finished cases. Diamond, SiC, GaN and ZnO were then set aside, as their barriers had been 0.6 to 1.2 eV off in separate checks of changing the contact, and on the other eleven it was 0.30 eV off, against 0.58 eV for predicting none, with barriers that were 0.16 eV too low on average, and nearly 0.4 eV on ZnS, ZnTe and CdTe. The difference between two contacts on one III–V crystal was worse than predicting none, and so was that between two nitrides or other such compounds on Si or Ge. On Ge, counting a later comparison, six of the seven contacts that were calculated under 0.35 eV measure 0.49 to 0.60. The ordered alloys, InAs, GaSb, AlSb, AlP, BP, BAs, BeTe, CdSe, the polar faces of CdS, compound contacts on any of these but Si and Ge, hole barriers, interface energies and the effect of changing the face are unchecked.", "properties": {"electron barrier": {"bar": "missed, with an error in a change of 0.42 eV, against a bar of 0.40 and 1.50 for predicting no change, once two partly finished cases are counted", "least_change_taken_as_resolved": "0.45 eV"}}, "failed": {"a barrier's change between two contacts on one III–V crystal": "an error in a change of 0.22 eV, against a bar of 0.40 and 0.17 for predicting no change", "a barrier's change between two nitrides or other such compounds on Si or Ge": "an error in a change of 0.36 eV, against a bar of 0.40 and 0.26 for predicting no change"}}, "notes": ["every interface is clean and at 0 K; the search lets the outer 3 to 4 Å of each crystal mix, which for a reactive metal can take up most or all of the contact, as that may be only 11 Å thick", "the search is short and can miss the lowest arrangement, and the barriers have no image lowering or band bending", "the k-mesh is shifted to leave out the zone's centre, so states at a band's very edge aren't sampled; a negative barrier means that the Fermi level lies in the band, and its size is rough", "VASP supplied the band edges' small steps from the k-mesh to the true extrema, and the spin–orbit shift", "the two mixed elements' chemical potentials differ as the energies of formation of InP and GaP do, or as nearly as the contact allows", "InGaP₂ is an ordered crystal, which stands for the alloy with equal parts"], "caution": "Some of these results are doubtful; see the notes after them.", "electron_barrier_eV": 0.79, "hole_barrier_eV": 0.94, "hse06_band_gap_eV": 1.73, "interface_energy_J_per_m2": -0.14, "interface_energy_with_no_reservoir_J_per_m2": 0.64, "values_are": "means over the cells", "cells_without_a_result": 0, "barrier_standard_error_eV": 0.1, "barrier_standard_error_is": "from the 0.14 eV by which such a contact's cells usually scatter", "chemical_potentials_against_the_elements_eV": {"In": -0.35, "Ga": -0.64, "P": -0.35, "Ti": -0.61, "Ge": -1.01}, "cells": [{"contact_face": "(11-21)", "contact_strains_percent": [-1.5, -3.2], "area_angstrom2": 80.1, "formula": "Ga20Ge24In20P45Ti50", "electron_barrier_eV": 0.87, "hole_barrier_eV": 0.87, "interface_energy_J_per_m2": -0.17, "k_mesh": [4, 4, 1], "largest_force_eV_per_angstrom": 0.078, "relaxation_settled": true, "thickest_mixed_layer_angstrom": 1.5, "contact_atoms": 74, "contact_atoms_over_3.6_angstrom_from_the_semiconductors": 38, "structure_from_the_learned_potential": {"lattice_angstrom": [[4.002, 8.004, 0.0], [-8.004, 4.002, 0.0], [1.83, 2.576, 38.076]], "species": ["Ti", "Ge", "Ge", "Ge", "Ti", "Ti", "Ge", "Ge", "Ge", "Ti", "Ti", "Ti", "Ti", "Ti", "Ti", "Ti", "P", "Ti", "P", "P", "P", "P", "Ti", "In", "In", "In", "In", "In", "P", "P", "P", "P", "P", "Ga", "Ga", "Ga", "Ga", "Ga", "P", "P", "P", "P", "P", "In", "In", "In", "In", "In", "P", "P", "P", "P", "P", "Ga", "Ga", "Ga", "Ga", "Ga", "P", "P", "P", "P", "P", "In", "In", "In", "In", "In", "P", "P", "P", "P", "P", "Ga", "Ga", "Ga", "Ga", "Ga", "P", "P", "P", "P", "P", "In", "In", "In", "In", "In", "P", "P", "P", "P", "P", "Ga", "Ga", "Ga", "Ga", "Ga", "P", "Ti", "P", "P", "Ti", "P", "P", "Ti", "Ti", "Ti", "Ti", "Ti", "Ti", "Ti", "Ge", "Ge", "Ge", "Ti", "Ti", "Ge", "Ge", "Ge", "Ti", "Ti", "Ti", "Ti", "Ti", "Ti", "Ti", "Ti", "Ge", "Ge", "Ge", "Ti", "Ti", "Ge", "Ge", "Ge", "Ti", "Ti", "Ti", "Ti", "Ti", "Ti", "Ti", "Ti", "Ge", "Ge", "Ge", "Ti", "Ti", "Ge", "Ge", "Ge", "Ti", "Ti", "Ti", "Ti", "Ti", "Ti", "Ti"], "cartesian_positions_angstrom": [[-3.829, 11.313, -15.141], [-5.517, 4.315, -14.84], [1.72, 6.7, -14.807], [-2.973, 8.749, -14.518], [-4.49, 6.646, -14.412], [-0.475, 7.96, -14.412], [-1.968, 5.839, -14.313], [1.215, 3.917, -13.951], [-3.43, 2.364, -13.946], [-1.154, 3.301, -13.489], [2.108, 8.425, -12.879], [-1.803, 10.241, -12.812], [-4.868, 9.276, -12.805], [-3.832, 4.698, -12.799], [-6.605, 5.417, -12.738], [0.211, 5.986, -12.63], [-3.855, 11.384, -12.519], [-2.377, 7.356, -12.182], [-0.151, 8.393, -11.964], [-4.711, 6.933, -11.912], [-1.746, 4.684, -11.469], [-5.379, 3.925, -11.072], [-3.438, 2.593, -10.935], [-0.693, 2.083, -10.811], [1.941, 5.886, -10.15], [-2.163, 9.39, -9.91], [-5.919, 6.01, -9.645], [-1.961, 6.41, -9.518], [-3.921, 1.964, -8.542], [-4.125, 9.987, -8.409], [-0.077, 2.036, -8.305], [0.16, 6.022, -8.285], [-3.974, 5.981, -8.113], [-4.039, 3.861, -7.05], [-4.028, 8.062, -6.95], [-0.018, -0.036, -7.074], [-0.018, 4.033, -7.0], [0.099, 8.07, -7.07], [-6.03, 3.978, -5.737], [1.978, 4.003, -5.681], [2.034, 8.017, -5.704], [-2.033, 3.988, -5.721], [-1.95, 8.029, -5.743], [-2.001, 10.005, -4.164], [-6.003, 6.003, -4.164], [2.001, 6.003, -4.164], [-2.001, 2.001, -4.164], [-2.001, 6.003, -4.164], [0.0, 10.005, -2.616], [-4.002, 6.003, -2.616], [-4.002, 10.005, -2.616], [0.0, 2.001, -2.616], [0.0, 6.003, -2.616], [-4.002, 4.002, -1.308], [-4.002, 8.004, -1.308], [0.0, 0.0, -1.308], [0.0, 4.002, -1.308], [0.0, 8.004, -1.308], [-6.003, 4.002, 0.0], [2.001, 4.002, 0.0], [2.001, 8.004, 0.0], [-2.001, 4.002, 0.0], [-2.001, 8.004, 0.0], [-2.001, 10.005, 1.549], [-6.003, 6.003, 1.549], [2.001, 6.003, 1.549], [-2.001, 2.001, 1.549], [-2.001, 6.003, 1.549], [0.0, 10.005, 3.098], [-4.002, 6.003, 3.098], [-4.002, 10.005, 3.098], [0.0, 2.001, 3.098], [0.0, 6.003, 3.098], [-4.002, 4.002, 4.406], [-4.002, 8.004, 4.406], [0.0, 0.0, 4.406], [0.0, 4.002, 4.406], [0.0, 8.004, 4.406], [-6.002, 3.946, 5.734], [1.991, 3.952, 5.647], [2.0, 8.075, 5.705], [-2.008, 3.983, 5.76], [-1.981, 8.036, 5.739], [2.039, 5.992, 7.084], [-6.048, 5.978, 7.217], [-1.941, 6.03, 7.269], [-1.953, 10.001, 7.381], [-2.026, 2.003, 7.388], [-4.018, 6.062, 8.704], [0.153, 5.989, 8.729], [-4.096, 9.8, 8.727], [0.026, 1.948, 8.871], [-0.022, 9.929, 9.09], [-3.766, 4.142, 9.978], [0.286, 4.031, 10.119], [-4.504, 7.915, 10.126], [0.496, 7.699, 10.325], [3.128, 7.029, 10.534], [-1.764, 5.018, 11.069], [0.256, 1.43, 11.248], [-5.536, 4.33, 11.62], [-2.762, 8.737, 11.833], [-0.562, 9.785, 11.917], [-2.123, 2.145, 11.992], [0.791, 5.65, 12.574], [1.802, 7.742, 12.645], [-1.342, 6.783, 12.677], [-5.13, 8.548, 12.688], [-3.277, 10.993, 12.719], [-3.302, 4.331, 12.758], [-0.357, 3.649, 12.805], [-5.932, 5.699, 13.683], [-0.336, 1.112, 13.923], [-3.637, 6.625, 13.953], [-5.095, 3.119, 14.288], [-2.578, 9.01, 14.35], [-2.622, 2.35, 14.423], [-0.096, 8.222, 14.431], [-4.816, 10.236, 14.755], [-1.601, 4.682, 14.835], [0.737, 5.665, 15.134], [-4.954, 7.66, 15.885], [0.083, 2.667, 15.913], [2.082, 8.357, 15.891], [-1.937, 7.042, 15.912], [-4.024, 4.722, 15.972], [-6.924, 3.749, 15.938], [-0.611, 9.724, 16.625], [-3.037, 9.165, 17.002], [-2.339, 2.718, 17.036], [0.238, 7.192, 17.36], [-1.291, 5.069, 17.469], [2.73, 6.401, 17.444], [1.203, 4.279, 17.549], [-0.236, 0.744, 17.926], [-3.528, 6.323, 17.928], [-5.96, 5.76, 18.334], [-3.653, 3.73, 19.018], [-2.575, 10.758, 19.0], [-4.61, 8.451, 19.021], [-0.645, 3.103, 19.03], [1.324, 8.798, 19.046], [-1.601, 7.833, 19.038], [0.702, 5.801, 19.725], [-1.728, 5.244, 20.121], [2.987, 6.802, 20.11], [1.538, 3.279, 20.508], [0.02, 1.143, 20.593], [-3.971, 6.487, 20.588], [-5.494, 4.361, 20.696], [-2.927, 8.829, 21.032], [-2.219, 2.395, 21.03], [-0.636, 9.812, 21.407], [1.655, 7.783, 22.08], [-1.25, 6.826, 22.104], [-3.295, 4.531, 22.139], [-3.344, 11.183, 22.145], [-5.374, 8.891, 22.18], [-0.31, 3.908, 22.169]]}, "structure_relaxed_in_r2scan": {"lattice_angstrom": [[4.002, 8.004, 0.0], [-8.004, 4.002, 0.0], [1.815, 2.612, 38.043]], "species": ["Ti", "Ge", "Ge", "Ge", "Ti", "Ti", "Ge", "Ge", "Ge", "Ti", "Ti", "Ti", "Ti", "Ti", "Ti", "Ti", "P", "Ti", "P", "P", "P", "P", "Ti", "In", "In", "In", "In", "In", "P", "P", "P", "P", "P", "Ga", "Ga", "Ga", "Ga", "Ga", "P", "P", "P", "P", "P", "In", "In", "In", "In", "In", "P", "P", "P", "P", "P", "Ga", "Ga", "Ga", "Ga", "Ga", "P", "P", "P", "P", "P", "In", "In", "In", "In", "In", "P", "P", "P", "P", "P", "Ga", "Ga", "Ga", "Ga", "Ga", "P", "P", "P", "P", "P", "In", "In", "In", "In", "In", "P", "P", "P", "P", "P", "Ga", "Ga", "Ga", "Ga", "Ga", "P", "Ti", "P", "P", "Ti", "P", "P", "Ti", "Ti", "Ti", "Ti", "Ti", "Ti", "Ti", "Ge", "Ge", "Ge", "Ti", "Ti", "Ge", "Ge", "Ge", "Ti", "Ti", "Ti", "Ti", "Ti", "Ti", "Ti", "Ti", "Ge", "Ge", "Ge", "Ti", "Ti", "Ge", "Ge", "Ge", "Ti", "Ti", "Ti", "Ti", "Ti", "Ti", "Ti", "Ti", "Ge", "Ge", "Ge", "Ti", "Ti", "Ge", "Ge", "Ge", "Ti", "Ti", "Ti", "Ti", "Ti", "Ti", "Ti"], "cartesian_positions_angstrom": [[-3.816, 11.331, -15.138], [-5.503, 4.312, -14.826], [1.735, 6.693, -14.769], [-2.973, 8.75, -14.508], [-4.482, 6.65, -14.392], [-0.476, 7.966, -14.392], [-1.966, 5.845, -14.319], [1.229, 3.907, -13.964], [-3.424, 2.368, -13.946], [-1.152, 3.325, -13.511], [2.125, 8.461, -12.881], [-1.778, 10.213, -12.792], [-4.874, 9.281, -12.8], [-3.83, 4.701, -12.748], [-6.626, 5.425, -12.738], [0.235, 5.954, -12.631], [-3.854, 11.388, -12.505], [-2.38, 7.337, -12.152], [-0.148, 8.342, -11.938], [-4.727, 6.93, -11.89], [-1.718, 4.675, -11.478], [-5.388, 3.893, -11.069], [-3.427, 2.533, -11.018], [-0.706, 2.118, -10.808], [1.942, 5.894, -10.157], [-2.174, 9.388, -9.913], [-5.914, 5.998, -9.656], [-1.968, 6.42, -9.508], [-3.926, 1.974, -8.552], [-4.121, 9.986, -8.401], [-0.06, 2.041, -8.315], [0.153, 6.021, -8.277], [-3.98, 5.981, -8.104], [-4.052, 3.851, -7.056], [-4.036, 8.06, -6.945], [-0.013, -0.029, -7.071], [-0.019, 4.033, -7.0], [0.105, 8.079, -7.084], [-6.035, 3.983, -5.73], [1.97, 4.004, -5.675], [2.035, 8.017, -5.706], [-2.037, 3.99, -5.725], [-1.95, 8.027, -5.746], [-2.001, 10.005, -4.164], [-6.003, 6.003, -4.164], [2.001, 6.003, -4.164], [-2.001, 2.001, -4.164], [-2.001, 6.003, -4.164], [0.0, 10.005, -2.616], [-4.002, 6.003, -2.616], [-4.002, 10.005, -2.616], [0.0, 2.001, -2.616], [0.0, 6.003, -2.616], [-4.002, 4.002, -1.308], [-4.002, 8.004, -1.308], [0.0, 0.0, -1.308], [0.0, 4.002, -1.308], [0.0, 8.004, -1.308], [-6.003, 4.002, 0.0], [2.001, 4.002, 0.0], [2.001, 8.004, 0.0], [-2.001, 4.002, 0.0], [-2.001, 8.004, 0.0], [-2.001, 10.005, 1.549], [-6.003, 6.003, 1.549], [2.001, 6.003, 1.549], [-2.001, 2.001, 1.549], [-2.001, 6.003, 1.549], [0.0, 10.005, 3.098], [-4.002, 6.003, 3.098], [-4.002, 10.005, 3.098], [0.0, 2.001, 3.098], [0.0, 6.003, 3.098], [-4.002, 4.002, 4.406], [-4.002, 8.004, 4.406], [0.0, 0.0, 4.406], [0.0, 4.002, 4.406], [0.0, 8.004, 4.406], [-6.001, 3.949, 5.728], [1.992, 3.959, 5.654], [2.001, 8.067, 5.711], [-2.006, 3.978, 5.758], [-1.982, 8.044, 5.732], [2.034, 5.991, 7.109], [-6.034, 5.973, 7.216], [-1.93, 6.033, 7.252], [-1.951, 10.004, 7.385], [-2.016, 2.001, 7.396], [-4.002, 6.07, 8.702], [0.137, 5.969, 8.741], [-4.087, 9.806, 8.738], [0.051, 1.912, 8.872], [-0.009, 9.939, 9.067], [-3.768, 4.128, 9.95], [0.269, 4.013, 10.127], [-4.493, 7.914, 10.113], [0.485, 7.686, 10.345], [3.153, 7.075, 10.53], [-1.781, 5.049, 11.048], [0.234, 1.452, 11.291], [-5.52, 4.339, 11.617], [-2.762, 8.741, 11.823], [-0.56, 9.778, 11.96], [-2.118, 2.149, 11.965], [0.809, 5.65, 12.55], [1.794, 7.762, 12.664], [-1.356, 6.747, 12.702], [-5.142, 8.48, 12.686], [-3.252, 11.006, 12.706], [-3.304, 4.329, 12.725], [-0.336, 3.628, 12.828], [-5.93, 5.662, 13.71], [-0.328, 1.107, 13.946], [-3.644, 6.6, 13.99], [-5.085, 3.098, 14.309], [-2.598, 8.986, 14.333], [-2.6, 2.344, 14.407], [-0.101, 8.231, 14.444], [-4.824, 10.234, 14.73], [-1.602, 4.681, 14.835], [0.741, 5.654, 15.139], [-4.952, 7.683, 15.903], [0.084, 2.672, 15.927], [2.076, 8.352, 15.886], [-1.928, 7.042, 15.908], [-4.016, 4.706, 15.987], [-6.932, 3.739, 15.938], [-0.61, 9.708, 16.65], [-3.033, 9.169, 17.008], [-2.346, 2.715, 17.04], [0.238, 7.19, 17.369], [-1.297, 5.068, 17.468], [2.734, 6.401, 17.437], [1.199, 4.29, 17.535], [-0.234, 0.746, 17.917], [-3.534, 6.331, 17.92], [-5.972, 5.798, 18.309], [-3.659, 3.742, 19.008], [-2.587, 10.775, 18.989], [-4.624, 8.461, 19.015], [-0.646, 3.115, 19.017], [1.329, 8.803, 19.038], [-1.605, 7.837, 19.033], [0.702, 5.787, 19.72], [-1.73, 5.256, 20.121], [2.974, 6.818, 20.104], [1.532, 3.296, 20.504], [0.005, 1.166, 20.581], [-3.979, 6.509, 20.57], [-5.502, 4.38, 20.675], [-2.929, 8.845, 21.009], [-2.234, 2.411, 21.009], [-0.654, 9.855, 21.384], [1.657, 7.83, 22.061], [-1.252, 6.853, 22.087], [-3.317, 4.554, 22.122], [-3.351, 11.213, 22.12], [-5.374, 8.905, 22.154], [-0.322, 3.898, 22.152]]}}, {"contact_face": "(10-11)", "contact_strains_percent": [6.0, -4.1], "area_angstrom2": 64.1, "formula": "Ga16Ge18In16P36Ti38", "electron_barrier_eV": 0.72, "hole_barrier_eV": 1.01, "interface_energy_J_per_m2": -0.12, "rough_electron_barriers_at_the_semiconductors_upper_and_lower_faces_from_the_field_in_its_middle_eV": [0.53, 0.9], "k_mesh": [4, 4, 1], "largest_force_eV_per_angstrom": 0.055, "relaxation_settled": true, "thickest_mixed_layer_angstrom": 1.7, "contact_atoms": 56, "contact_atoms_over_3.6_angstrom_from_the_semiconductors": 28, "structure_from_the_learned_potential": {"lattice_angstrom": [[-8.004, 0.0, 0.0], [-4.002, -8.004, 0.0], [4.014, 1.024, 37.77]], "species": ["Ge", "Ti", "Ti", "Ge", "Ti", "Ge", "Ti", "Ge", "Ti", "Ti", "Ti", "P", "P", "Ti", "Ti", "P", "P", "Ti", "In", "In", "In", "In", "P", "P", "P", "P", "Ga", "Ga", "Ga", "Ga", "P", "P", "P", "P", "In", "In", "In", "In", "P", "P", "P", "P", "Ga", "Ga", "Ga", "Ga", "P", "P", "P", "P", "In", "In", "In", "In", "P", "P", "P", "P", "Ga", "Ga", "Ga", "Ga", "P", "P", "P", "P", "In", "In", "In", "In", "P", "P", "P", "P", "Ga", "Ga", "Ga", "Ti", "Ga", "Ti", "P", "P", "Ti", "P", "P", "Ti", "Ti", "Ge", "Ti", "Ti", "Ge", "Ti", "Ge", "Ti", "Ti", "Ge", "Ti", "Ge", "Ti", "Ti", "Ge", "Ti", "Ti", "Ge", "Ti", "Ge", "Ti", "Ti", "Ge", "Ti", "Ti", "Ge", "Ti", "Ge", "Ti", "Ti", "Ge", "Ti", "Ti", "Ge", "Ti", "Ge", "Ti", "Ti"], "cartesian_positions_angstrom": [[-1.99, -0.899, -15.529], [-7.448, -0.098, -14.937], [-5.331, -4.28, -14.854], [-2.84, -3.533, -14.405], [-4.398, -1.465, -14.216], [-9.233, -6.938, -13.955], [-6.423, -7.079, -13.777], [-6.811, -2.411, -13.497], [-8.336, -4.538, -13.498], [-3.387, -5.729, -12.952], [-1.502, -1.864, -12.859], [-4.367, -7.826, -12.539], [-6.021, -5.104, -12.442], [-4.465, -3.096, -12.104], [-6.078, -0.458, -12.022], [-3.572, -0.556, -12.001], [-9.944, -4.158, -11.592], [-8.234, -6.196, -11.458], [-2.005, -1.966, -9.928], [-10.386, -6.692, -9.801], [-5.846, -4.932, -9.757], [-5.978, -2.013, -9.712], [-8.033, -5.983, -8.657], [-8.056, -1.988, -8.286], [-4.119, -6.0, -8.201], [-3.918, -2.001, -8.252], [-8.031, -4.051, -7.112], [-3.928, -3.98, -6.931], [-7.951, -7.926, -7.125], [-0.067, -0.025, -6.934], [-1.938, -4.022, -5.685], [-6.019, -4.014, -5.747], [-5.973, 0.021, -5.763], [-6.055, -7.991, -5.679], [-10.005, -6.003, -4.164], [-6.003, -6.003, -4.164], [-6.003, -2.001, -4.164], [-2.001, -2.001, -4.164], [-8.004, -6.003, -2.616], [-4.002, -6.003, -2.616], [-4.002, -2.001, -2.616], [-8.004, -2.001, -2.616], [-8.004, -4.002, -1.308], [-4.002, -4.002, -1.308], [-8.004, -8.004, -1.308], [0.0, 0.0, -1.308], [-2.001, -4.002, 0.0], [-6.003, -4.002, 0.0], [-6.003, 0.0, 0.0], [-6.003, -8.004, 0.0], [-10.005, -6.003, 1.549], [-6.003, -6.003, 1.549], [-6.003, -2.001, 1.549], [-2.001, -2.001, 1.549], [-8.004, -6.003, 3.098], [-4.002, -6.003, 3.098], [-4.002, -2.001, 3.098], [-8.004, -2.001, 3.098], [-8.004, -4.002, 4.406], [-4.002, -4.002, 4.406], [-8.004, -8.004, 4.406], [0.0, 0.0, 4.406], [-1.966, -3.969, 5.728], [-6.037, -4.033, 5.69], [-6.026, 0.034, 5.726], [-5.974, -8.027, 5.748], [-6.153, -2.013, 7.185], [-5.931, -6.002, 7.266], [-9.917, -5.956, 7.271], [-1.794, -2.002, 7.354], [-4.06, -2.351, 8.51], [-3.922, -5.933, 8.848], [-7.916, -5.953, 8.857], [-7.879, -1.926, 9.174], [-4.024, -0.204, 9.261], [-4.14, -7.788, 10.203], [-4.258, -4.155, 10.325], [-5.408, -1.804, 10.781], [-6.885, -4.324, 11.084], [-8.458, -6.714, 11.328], [-2.952, -0.916, 11.425], [-9.37, -4.382, 11.78], [-8.43, -1.943, 11.792], [-6.591, -0.047, 12.206], [-4.292, -5.326, 12.568], [-3.34, -3.165, 12.668], [-5.367, -7.368, 12.682], [-5.964, -2.646, 13.282], [-4.371, -0.452, 13.403], [-10.185, -6.038, 13.63], [-7.408, -6.06, 13.755], [-8.355, -3.609, 14.011], [-1.883, -1.516, 14.199], [-7.371, -0.771, 14.647], [-5.254, -4.905, 14.785], [-2.713, -4.162, 15.349], [-4.343, -2.071, 15.392], [-9.281, -7.614, 15.743], [-6.474, -7.64, 15.756], [-8.32, -5.188, 16.106], [-6.763, -3.079, 16.164], [-1.234, -2.335, 16.789], [-3.425, -6.513, 16.784], [-5.934, -5.768, 17.371], [-4.352, -3.648, 17.424], [-3.406, -1.217, 17.784], [-6.21, -1.213, 17.769], [-8.368, -6.794, 18.134], [-9.943, -4.679, 18.2], [-7.434, -3.941, 18.783], [-1.265, -0.085, 18.812], [-10.76, -7.349, 19.387], [-4.331, -5.231, 19.469], [-5.3, -2.802, 19.81], [-2.492, -2.813, 19.827], [-4.347, -0.376, 20.174], [-6.764, -6.265, 20.225], [-9.276, -5.522, 20.825], [-7.485, -1.688, 20.799], [-1.966, -0.937, 21.448], [-4.368, -6.849, 21.472], [-3.423, -4.417, 21.873], [-6.221, -4.395, 21.836], [-4.375, -1.98, 22.213]]}, "structure_relaxed_in_r2scan": {"lattice_angstrom": [[-8.004, 0.0, 0.0], [-4.002, -8.004, 0.0], [4.027, 1.066, 37.768]], "species": ["Ge", "Ti", "Ti", "Ge", "Ti", "Ge", "Ti", "Ge", "Ti", "Ti", "Ti", "P", "P", "Ti", "Ti", "P", "P", "Ti", "In", "In", "In", "In", "P", "P", "P", "P", "Ga", "Ga", "Ga", "Ga", "P", "P", "P", "P", "In", "In", "In", "In", "P", "P", "P", "P", "Ga", "Ga", "Ga", "Ga", "P", "P", "P", "P", "In", "In", "In", "In", "P", "P", "P", "P", "Ga", "Ga", "Ga", "Ga", "P", "P", "P", "P", "In", "In", "In", "In", "P", "P", "P", "P", "Ga", "Ga", "Ga", "Ti", "Ga", "Ti", "P", "P", "Ti", "P", "P", "Ti", "Ti", "Ge", "Ti", "Ti", "Ge", "Ti", "Ge", "Ti", "Ti", "Ge", "Ti", "Ge", "Ti", "Ti", "Ge", "Ti", "Ti", "Ge", "Ti", "Ge", "Ti", "Ti", "Ge", "Ti", "Ti", "Ge", "Ti", "Ge", "Ti", "Ti", "Ge", "Ti", "Ti", "Ge", "Ti", "Ge", "Ti", "Ti"], "cartesian_positions_angstrom": [[-1.994, -0.925, -15.513], [-7.446, -0.12, -14.945], [-5.345, -4.29, -14.882], [-2.855, -3.526, -14.436], [-4.433, -1.465, -14.231], [-9.239, -6.941, -13.983], [-6.443, -7.08, -13.792], [-6.827, -2.44, -13.467], [-8.366, -4.539, -13.506], [-3.408, -5.748, -13.014], [-1.554, -1.878, -12.839], [-4.386, -7.827, -12.554], [-6.024, -5.085, -12.485], [-4.452, -3.12, -12.092], [-6.093, -0.461, -12.03], [-3.604, -0.565, -12.035], [-9.997, -4.148, -11.622], [-8.233, -6.21, -11.501], [-1.96, -1.926, -9.963], [-10.376, -6.664, -9.828], [-5.865, -4.92, -9.78], [-5.959, -2.007, -9.723], [-8.031, -5.982, -8.624], [-8.032, -1.991, -8.277], [-4.127, -6.001, -8.23], [-3.884, -1.998, -8.263], [-8.036, -4.047, -7.102], [-3.934, -3.981, -6.952], [-7.942, -7.94, -7.12], [-0.052, -0.019, -6.946], [-1.952, -4.021, -5.683], [-6.017, -4.009, -5.742], [-5.97, 0.02, -5.755], [-6.039, -7.99, -5.678], [-10.005, -6.003, -4.164], [-6.003, -6.003, -4.164], [-6.003, -2.001, -4.164], [-2.001, -2.001, -4.164], [-8.004, -6.003, -2.616], [-4.002, -6.003, -2.616], [-4.002, -2.001, -2.616], [-8.004, -2.001, -2.616], [-8.004, -4.002, -1.308], [-4.002, -4.002, -1.308], [-8.004, -8.004, -1.308], [0.0, 0.0, -1.308], [-2.001, -4.002, 0.0], [-6.003, -4.002, 0.0], [-6.003, 0.0, 0.0], [-6.003, -8.004, 0.0], [-10.005, -6.003, 1.549], [-6.003, -6.003, 1.549], [-6.003, -2.001, 1.549], [-2.001, -2.001, 1.549], [-8.004, -6.003, 3.098], [-4.002, -6.003, 3.098], [-4.002, -2.001, 3.098], [-8.004, -2.001, 3.098], [-8.004, -4.002, 4.406], [-4.002, -4.002, 4.406], [-8.004, -8.004, 4.406], [0.0, 0.0, 4.406], [-1.967, -3.966, 5.728], [-6.035, -4.019, 5.691], [-6.026, 0.038, 5.728], [-5.978, -8.027, 5.737], [-6.167, -2.002, 7.211], [-5.938, -6.005, 7.256], [-9.917, -5.951, 7.291], [-1.83, -2.0, 7.365], [-4.075, -2.376, 8.527], [-3.942, -5.924, 8.846], [-7.904, -5.976, 8.852], [-7.932, -1.958, 9.141], [-4.038, -0.22, 9.255], [-4.143, -7.81, 10.164], [-4.371, -4.18, 10.355], [-5.356, -1.805, 10.833], [-6.889, -4.333, 11.119], [-8.515, -6.775, 11.315], [-2.907, -0.918, 11.435], [-9.291, -4.412, 11.826], [-8.435, -1.94, 11.798], [-6.615, -0.055, 12.238], [-4.266, -5.338, 12.555], [-3.285, -3.173, 12.676], [-5.355, -7.37, 12.722], [-5.922, -2.674, 13.317], [-4.355, -0.483, 13.391], [-10.18, -6.048, 13.639], [-7.43, -6.056, 13.747], [-8.352, -3.598, 14.043], [-1.888, -1.523, 14.219], [-7.359, -0.791, 14.657], [-5.271, -4.916, 14.772], [-2.712, -4.163, 15.35], [-4.335, -2.07, 15.405], [-9.277, -7.619, 15.748], [-6.491, -7.639, 15.755], [-8.332, -5.196, 16.106], [-6.763, -3.087, 16.183], [-1.24, -2.343, 16.793], [-3.411, -6.496, 16.772], [-5.926, -5.757, 17.356], [-4.348, -3.648, 17.428], [-3.396, -1.214, 17.794], [-6.183, -1.205, 17.766], [-8.354, -6.781, 18.134], [-9.928, -4.669, 18.208], [-7.421, -3.943, 18.804], [-1.274, -0.06, 18.79], [-10.768, -7.333, 19.373], [-4.336, -5.215, 19.457], [-5.296, -2.783, 19.801], [-2.514, -2.802, 19.833], [-4.347, -0.351, 20.17], [-6.768, -6.247, 20.232], [-9.281, -5.516, 20.819], [-7.466, -1.649, 20.778], [-1.952, -0.914, 21.426], [-4.364, -6.827, 21.455], [-3.413, -4.404, 21.87], [-6.204, -4.359, 21.816], [-4.358, -1.953, 22.203]]}}], "notes_on_the_results": {"notes": ["in cells 1 and 2 the two interfaces together are rich in the semiconductor's anions, as the search could choose among a face's endings and add atoms; a real contact with fewer to draw on could have another barrier", "in 1 of its 2 cells the two crystals have mixed, so the interface isn't abrupt: the barrier there is that of the mixed layer found, and not of the contact's own crystal and face, and the interface energy includes the heat of that reaction, as far as this thin cell and short search let it go", "the search could add or remove atoms at the chemical potentials given, as if from a reservoir, and the interface energy includes what that gained; had the two crystals been their only source, with pure elements left over or the alloy's proportions shifted, the same cells would give 0.64 J/m², or less if those elements reacted in turn", "along (001) this ordered alloy is a stack of pure planes, and the search tried only three of each face's four endings, so which parent compound's layer meets the contact, and a surplus of up to a plane, may come from that limit or from only a slight preference"]}, "run_times": ["structure search with the learned potential PET-MAD, 2 runs (124 to 159 atoms): 643 to 907 s each on 16 vCPUs (AMD EPYC).", "r²SCAN relaxation in our DFT code, 2 runs (124 to 159 atoms): 129 to 170 s each on 16 vCPUs (AMD EPYC).", "r²SCAN single point in our DFT code (159 atoms): 454 s on 60 vCPUs (Intel Xeon).", "r²SCAN single point in our DFT code (124 atoms): 208 s on 16 vCPUs (Intel Xeon)."]}